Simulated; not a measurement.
{"formula": "As2Se3", "space_group": "P2_1/c", "property": "a dopant's or impurity's charge states, levels and formation energy", "of": {"defect": "Ag on As's site", "site": ["As", "4e", 0.3747, 0.1973, 0.7645]}, "series": ["Guests on As's site in As2Se3 (P2_1/c)", "Ag on As's site in different crystals"], "results": {"r²SCAN+rVV10": {"method": {"name": "r²SCAN+rVV10 supercell at one k-point, searched from several starting structures in PBEsol, corrected for its size, and set against HSE06's band edges, with the energies of the states that are stable or nearly so from a larger supercell of 120 atoms at four k-points", "program": "VASP 6.6.1 for the supercells and the alignment of the band edges, and our DFT code for the host's permittivities, gap in HSE06 and competing phases, with our own scripts for the search, the relaxations and the size correction", "known_error": "As it's run here, against 33 measured levels of 4d and 5d metals on a site (21 in Si or Ge), this method was 0.18 eV off on average, or 14% of the gap (35% at worst), and mostly too high, where guessing mid-gap is 26% off. Any that it didn't find in the gap (5) count as at its edge. That passed our mark. The tests of the method as it's run here weren't blind: the calculation, and our rules for which values count, were refined after results on those cases had been seen, though nothing was fitted to them. Formation energies were checked only for 8 interstitial 3d metals in Si, and were 0.43 eV (16%) from measured ones on average, and mostly too low.", "formation_energies": "They are VASP's, all shifted by under 0.01 eV, which is our DFT code's difference from it on single points at a charge of 0, each with its own elements. That is because VASP's PAW files here are lighter."}, "values": {"host_band_gap_in_HSE06_eV": 2.0, "stable_charges": [2, 0, -1, -2], "further_charges_may_be_stable": true, "transition_levels": [{"charges": "+2/0", "above_valence_band_eV": 0.51, "below_conduction_band_eV": 1.48}, {"charges": "0/-1", "above_valence_band_eV": 1.02, "below_conduction_band_eV": 0.97}, {"charges": "-1/-2", "above_valence_band_eV": 1.21, "below_conduction_band_eV": 0.79}], "formation_energy_with_fermi_level_at_valence_band_top_eV": {"+2": 0.14, "+1": 0.67, "0": 1.17, "-1": 2.19, "-2": 3.4}, "formation_energy_with_fermi_level_in_mid_gap_eV": 1.17, "growth_for_these_energies": {"favours_the_defect": "most", "chemical_potentials_from_elements_at_0_K_eV": {"Ag": -0.21, "As": -0.31}, "in_equilibrium_with": ["solid AgSe₂ (structure by analogy)", "solid AgAsSe₂ (structure by analogy)"]}, "unpaired_electrons": {"+2": 0, "0": 0, "-1": 1, "-2": 0}, "capture_of_a_carrier": {"check_of_the_relaxation_energy": {"method": "r²SCAN+rVV10 in VASP, on its own structures, corrected for each cell's size", "in_the_first_supercell_at_one_k_point_eV": 0.5, "in_120_atoms_with_four_k_points_eV": 0.49}, "charge_before": -1, "captures": "hole", "zero_phonon_line_eV": 1.02, "relaxation_energy_eV": 0.5, "mean_phonon_energy_meV": null, "huang_rhys_factor": null, "classical_barrier_to_nonradiative_capture_eV": null, "emission_peak_if_radiative_eV": 0.52, "emission_width_at_300_K_eV": null}}, "bader_charges": {"method": "Bader's partition of r²SCAN+rVV10's density in our DFT code, on VASP's structures and spins, in units of e. They are usually much smaller than formal charges.", "by_the_cell's_charge": {"+2": {"guest": 0.39, "atom_that_it_replaces": 0.55, "nearest_neighbours": [{"element": "Se", "count": 4, "mean_charge": -0.3, "in_the_perfect_crystal": -0.35}]}, "0": {"guest": 0.38, "atom_that_it_replaces": 0.55, "nearest_neighbours": [{"element": "As", "count": 1, "mean_charge": 0.51, "in_the_perfect_crystal": 0.53}, {"element": "Se", "count": 6, "mean_charge": -0.33, "in_the_perfect_crystal": -0.36}]}, "−1": {"guest": 0.39, "atom_that_it_replaces": 0.55, "nearest_neighbours": [{"element": "Se", "count": 4, "mean_charge": -0.41, "in_the_perfect_crystal": -0.35}]}, "−2": {"guest": 0.32, "atom_that_it_replaces": 0.55, "nearest_neighbours": [{"element": "Se", "count": 4, "mean_charge": -0.47, "in_the_perfect_crystal": -0.35}]}}}, "second_code": {"method": "Our DFT code repeated the stable states in r²SCAN+rVV10 as single points on VASP's structures and spins, with its own PAW files and its own energies of the elements. It then searched each for a lower electronic state, with the spin free and the atoms held. The structures, the band edges, any change in a larger supercell and any hydrogen-like estimate are taken from the first calculation, so those aren't checked.", "levels_above_valence_band": {"(+2/0)": {"VASP_eV": 0.51, "dft_eV": 0.51, "difference_as_percent_of_the_gap": 0.0}, "(0/−1)": {"VASP_eV": 1.02, "dft_eV": 1.05, "difference_as_percent_of_the_gap": 1.1}, "(−1/−2)": {"VASP_eV": 1.21, "dft_eV": 1.21, "difference_as_percent_of_the_gap": 0.4}}, "formation_energy_from_the_elements_in_mid_gap": {"VASP_eV": 1.27, "dft_eV": 1.26, "difference_as_percent": -0.3}, "search_by_charge": {"+2": "It found no state more than 0.05 eV lower.", "0": "It found no state more than 0.05 eV lower.", "−1": "It found no state more than 0.05 eV lower.", "−2": "It found no state more than 0.05 eV lower."}}, "g0w0": {"method": "Our DFT code ran G₀W₀ from r²SCAN, without spin–orbit coupling, on the host's own cell, with a k-mesh of 4×2×2, and on the defect's closed shells, with the supercell's 60 sites and one k-point. A closed shell's quasiparticle gives the level with the atoms held, and our own code corrects that for the cell's size, taking its charge as a point. VASP's energy of the relaxation that follows is added where an electron leaves, and subtracted where one arrives. A level that takes several electrons at once is the mean of its steps. These levels weren't converged in the cell's size or checked against measurements, and a d or f level can depend strongly on the functional from which G₀W₀ starts.", "host's_gap_eV": 2.13, "levels": {"(+2/0)": {"r²SCAN+rVV10's_level_as_percent_of_HSE06's_gap": 26, "G₀W₀'s_level_above_its_valence_band_eV": 0.57, "as_percent_of_its_gap": 27, "steps": [{"from_charge": 2, "to_charge": 1, "G₀W₀'s_level_with_the_atoms_held_eV": 1.44, "r²SCAN+rVV10's_relaxation_energy_eV": 0.8, "change_in_a_larger_supercell_eV": 0.01}, {"from_charge": 0, "to_charge": 1, "r²SCAN+rVV10's_relaxation_energy_eV": 0.34, "change_in_a_larger_supercell_eV": -0.01}]}, "(−1/−2)": {"r²SCAN+rVV10's_level_as_percent_of_HSE06's_gap": 60, "G₀W₀'s_level_above_its_valence_band_eV": 1.26, "as_percent_of_its_gap": 59, "steps": [{"from_charge": -2, "to_charge": -1, "G₀W₀'s_level_with_the_atoms_held_eV": 1.12, "change_in_a_larger_supercell_eV": -0.03}]}}}}, "HSE06": {"method": {"name": "HSE06 supercell at one k-point, with the atoms relaxed from where r²SCAN+rVV10 left them after a search in PBEsol, and corrected for its size, with r²SCAN+rVV10's changes of energy in a larger supercell of 120 atoms at four k-points", "program": "Our DFT code, after the semilocal runs in VASP 6.6.1, with our own scripts for the search, the relaxations and the size correction", "known_error": "As it's run here, against 33 measured levels of 4d and 5d metals on a site (21 in Si or Ge), this method was 0.12 eV off on average, or 10% of the gap (32% at worst), and mostly too high, where guessing mid-gap is 26% off. Any that it didn't find in the gap (6) count as at its edge. That passed our mark. The tests of the method as it's run here weren't blind: the calculation, and our rules for which values count, were refined after results on those cases had been seen, though nothing was fitted to them."}, "values": {"host_band_gap_eV": 2.04, "stable_charges": [2, 0, -2], "further_charges_may_be_stable": true, "transition_levels": [{"charges": "+2/0", "above_valence_band_eV": 0.56, "below_conduction_band_eV": 1.48}, {"charges": "0/-2", "above_valence_band_eV": 1.28, "below_conduction_band_eV": 0.76}]}, "second_code": {"method": "For a random sample, VASP repeated this study in HSE06 with its own PAW files, from the same structures of r²SCAN's, which it relaxed. It shares the host's gap, the step from the supercell's k-point to the valence-band top, the permittivity and r²SCAN's changes in a larger supercell. It tried only the spins that r²SCAN had, and made no search for a lower state.", "levels_above_valence_band": {"(+2/0)": {"dft_eV": 0.56, "VASP_eV": 0.56, "difference_as_percent_of_the_gap": 0.0}, "(0/−2)": {"dft_eV": 1.28, "VASP_eV": 1.28, "difference_as_percent_of_the_gap": 0.3}}, "formation_energy_from_the_elements_in_mid_gap": {"dft_eV": 0.97, "VASP_eV": 0.95, "difference_as_percent": -2.3}}}, "DD-RSH-CAM": {"method": {"name": "DD-RSH-CAM supercell at one k-point, with the atoms relaxed from where r²SCAN+rVV10 left them after a search in PBEsol, and corrected for its size, with r²SCAN+rVV10's changes of energy in a larger supercell of 120 atoms at four k-points", "program": "Our DFT code, after the semilocal runs in VASP 6.6.1, with our own scripts for the search, the relaxations and the size correction", "known_error": "As it's run here, against 31 measured levels of 4d and 5d metals on a site (21 in Si or Ge), this method was 0.17 eV off on average, or 13% of the gap (32% at worst), and mostly too high, where guessing mid-gap is 25% off. Any that it didn't find in the gap (6) count as at its edge. That passed our mark. It gave no value for 2 more. The tests of the method as it's run here weren't blind: the calculation, and our rules for which values count, were refined after results on those cases had been seen, though nothing was fitted to them."}, "values": {"host_band_gap_eV": 2.16, "stable_charges": [2, 0, -2], "further_charges_may_be_stable": true, "transition_levels": [{"charges": "+2/0", "above_valence_band_eV": 0.63, "below_conduction_band_eV": 1.53}, {"charges": "0/-2", "above_valence_band_eV": 1.35, "below_conduction_band_eV": 0.81}]}, "second_code": {"method": "For a random sample, VASP repeated this study in DD-RSH-CAM with its own PAW files, from the same structures of r²SCAN's, which it relaxed. It shares the host's gap, the step from the supercell's k-point to the valence-band top, the permittivity and r²SCAN's changes in a larger supercell. It tried only the spins that r²SCAN had, and made no search for a lower state.", "levels_above_valence_band": {"(+2/0)": {"dft_eV": 0.63, "VASP_eV": 0.64, "difference_as_percent_of_the_gap": 0.6}, "(0/−2)": {"dft_eV": 1.35, "VASP_eV": 1.41, "difference_as_percent_of_the_gap": 2.8}}}}}, "formation_energy_from_the_elements_in_mid_gap": {"about": "The guest comes from its element at 0 K, and any atom that it replaces returns to its own, so no compound limits their chemical potentials. The Fermi level is in the middle of HSE06's gap, and each method has its own lowest charge there. The elements have r²SCAN's structures and magnetic orders in each method, but for weak moments and moves worth under 0.05 eV, and any change that r²SCAN found in a larger supercell is added in each. Unless it's noted otherwise, the r²SCAN and rev-vdW-DF2 values are VASP's, shifted by our DFT code's difference from it on single points in r²SCAN. The HSE06 value comes from the same code and supercells as its levels, with no dispersion forces. The rev-vdW-DF2 value comes from single points in VASP on r²SCAN's structures and spins, at each charge within 0.5 eV of the lowest in r²SCAN. HSE06's and rev-vdW-DF2's formation energies haven't been checked against measurements.", "r²SCAN+rVV10": {"program": "VASP, shifted towards our DFT code", "charge": 0, "energy_eV": 1.26}, "HSE06": {"program": "our DFT code", "charge": 0, "energy_eV": 0.97, "by_charge_with_fermi_level_at_valence_band_top_eV": {"+2": -0.15, "0": 0.97, "−2": 3.53}}, "rev-vdW-DF2": {"program": "VASP, shifted towards our DFT code", "charge": 0, "energy_eV": 1.28}, "agreement": {"on_the_sign": "they agree", "spread_eV": 0.31, "spread_as_percent_of_the_mean_size": 26}}, "explaining_quantities": {"about": "These are for the first supercell, and the charges that came out stable, except those whose energy is only an estimate. Each functional relaxes from the last one's structure, and stops once it's predicted to gain under 8 meV more (16 in r²SCAN, after its first step), so distances may be a few hundredths of an Å off its own minimum, or still the last one's. One k-point can split bonds that should be equal, by as much as 6% for a soft centre in a narrow gap, and so a splitting of that size doesn't show a real distortion. A guest's move off its site may be false too. Orbitals are Kohn–Sham ones at the supercell's one k-point, which misses the band edges, and count from that functional's own valence-band top with no correction for the cell's charge, so they aren't transition levels. The nearest atoms needn't all be bonded.", "host_band_edges_on_r²SCAN+rVV10's_structure_with_the_mean_potentials_aligned": {"r²SCAN+rVV10": {"valence_band_top_eV": 0.0, "conduction_band_bottom_eV": 1.48}, "HSE06": {"valence_band_top_eV": -0.25, "conduction_band_bottom_eV": 1.75}}, "host_static_permittivity_in_r²SCAN_principal_values": [7.4, 12.0, 14.9], "r²SCAN+rVV10": {"moments_and_shares": "within VASP's atomic spheres", "nearest_atoms_of_the_replaced_atom_Å": {"Se": [2.41, 2.42, 2.44]}, "by_charge": {"+2": {"nearest_atoms_Å": {"Se": [2.62, 2.63, 2.67, 2.9]}, "guest_off_its_site_Å": 2.05, "largest_move_of_a_host_atom_Å": 1.6, "the_cell's_moment_μB": 0, "highest_filled_orbital": {"eV": -0.13, "percent_on_the_guest": 2}, "lowest_empty_orbital": {"eV": 1.34, "percent_on_the_guest": 3}}, "0": {"nearest_atoms_Å": {"Se": [2.63, 2.77, 2.83, 3.02, 3.04, 3.13], "As": [3.02]}, "guest_off_its_site_Å": 1.08, "largest_move_of_a_host_atom_Å": 0.97, "the_cell's_moment_μB": 0, "highest_filled_orbital": {"eV": 0.16, "percent_on_the_guest": 13}, "lowest_empty_orbital": {"eV": 1.55, "percent_on_the_guest": 1}}, "-1": {"nearest_atoms_Å": {"Se": [2.56, 2.65, 2.68, 2.8]}, "largest_move_of_a_host_atom_Å": 0.63, "the_cell's_moment_μB": 1, "moment_on_the_guest_μB": 0.13, "highest_filled_orbital": {"eV": 0.27, "percent_on_the_guest": 19}, "lowest_empty_orbital": {"eV": 0.63, "percent_on_the_guest": 21}}, "-2": {"nearest_atoms_Å": {"Se": [2.58, 2.67, 2.72, 2.8]}, "guest_off_its_site_Å": 0.14, "largest_move_of_a_host_atom_Å": 0.7, "the_cell's_moment_μB": 0, "highest_filled_orbital": {"eV": 0.6, "percent_on_the_guest": 23}, "lowest_empty_orbital": {"eV": 1.59, "percent_on_the_guest": 0}}}}, "HSE06": {"moments_and_shares": "Hirshfeld's and Voronoi's, in our DFT code", "nearest_atoms_of_the_replaced_atom_Å": {"Se": [2.4, 2.41, 2.43]}, "by_charge": {"+2": {"nearest_atoms_Å": {"Se": [2.6, 2.65, 2.66, 2.93]}, "guest_off_its_site_Å": 2.07, "the_cell's_moment_μB": 0, "highest_filled_orbital": {"eV": -0.13, "percent_on_the_guest": 1}, "lowest_empty_orbital": {"eV": 1.94, "percent_on_the_guest": 2}}, "0": {"nearest_atoms_Å": {"Se": [2.61, 2.77, 2.86, 3.09, 3.09, 3.13], "As": [3.11]}, "guest_off_its_site_Å": 1.12, "largest_move_of_a_host_atom_Å": 0.99, "the_cell's_moment_μB": 0, "highest_filled_orbital": {"eV": 0.15, "percent_on_the_guest": 7}, "lowest_empty_orbital": {"eV": 2.12, "percent_on_the_guest": 1}}, "-2": {"nearest_atoms_Å": {"Se": [2.57, 2.65, 2.74, 2.8]}, "largest_move_of_a_host_atom_Å": 0.68, "the_cell's_moment_μB": 0, "highest_filled_orbital": {"eV": 0.61, "percent_on_the_guest": 14}, "lowest_empty_orbital": {"eV": 2.17, "percent_on_the_guest": 0}}}}, "DD-RSH-CAM": {"moments_and_shares": "Hirshfeld's and Voronoi's, in our DFT code", "nearest_atoms_of_the_replaced_atom_Å": {"Se": [2.4, 2.41, 2.43]}, "by_charge": {"+2": {"nearest_atoms_Å": {"Se": [2.63, 2.67, 2.69, 2.94]}, "guest_off_its_site_Å": 2.05, "largest_move_of_a_host_atom_Å": 1.51, "the_cell's_moment_μB": 0, "highest_filled_orbital": {"eV": -0.13, "percent_on_the_guest": 1}, "lowest_empty_orbital": {"eV": 2.09, "percent_on_the_guest": 2}}, "0": {"nearest_atoms_Å": {"Se": [2.64, 2.79, 2.89, 3.09, 3.1, 3.12], "As": [3.12]}, "guest_off_its_site_Å": 1.12, "largest_move_of_a_host_atom_Å": 0.99, "the_cell's_moment_μB": 0, "highest_filled_orbital": {"eV": 0.15, "percent_on_the_guest": 5}, "lowest_empty_orbital": {"eV": 2.25, "percent_on_the_guest": 1}}, "-2": {"nearest_atoms_Å": {"Se": [2.6, 2.67, 2.77, 2.82]}, "guest_off_its_site_Å": 0.15, "largest_move_of_a_host_atom_Å": 0.69, "the_cell's_moment_μB": 0, "highest_filled_orbital": {"eV": 0.54, "percent_on_the_guest": 11}, "lowest_empty_orbital": {"eV": 2.3, "percent_on_the_guest": 0}}}}}, "structure": {"host": {"relaxed_in": "r²SCAN+rVV10", "relaxed_by": "our DFT code", "cell": {"a": 4.322, "b": 9.996, "c": 12.807, "beta": 109.2}, "sites": [["As", "4e", 0.108, 0.1757, 0.4892], ["As", "4e", 0.3747, 0.1973, 0.7645], ["Se", "4e", 0.1281, 0.6193, 0.5974], ["Se", "4e", 0.3178, 0.0911, 0.3468], ["Se", "4e", 0.4401, 0.702, 0.3782]], "starting_structure": "a measured one from the Crystallography Open Database"}, "defect_in_r²SCAN+rVV10": {"supercell_vectors_Å": [[0.0, 9.996, 0.0], [0.104, 0.0, 12.094], [12.967, 0.0, 0.006]], "the_16_nearest_atoms_from_the_guest_by_charge_Å": {"+2": [["Se", 0.44, -2.48, 0.71], ["Se", 1.57, 2.11, 0.05], ["Se", -2.18, 1.07, 1.12], ["Se", -1.79, -1.07, -2.02], ["Se", 2.46, -1.1, -1.96], ["Se", 0.09, 3.9, 0.27], ["As", 1.97, -3.28, -1.04], ["As", -1.42, 3.15, 2.04], ["Se", 0.0, 1.86, 3.6], ["Se", -1.78, -1.4, 3.38], ["As", -3.66, 1.82, -0.68], ["As", -2.45, -3.19, -1.0], ["Se", -2.15, 2.74, -2.35], ["As", -0.27, -1.98, -3.74], ["Se", 2.49, -1.33, 3.28], ["As", 0.81, 1.62, -4.03]], "0": [["Se", 2.14, 0.97, -1.19], ["Se", -1.78, -0.36, 2.09], ["Se", -2.15, 1.4, -1.2], ["As", 0.85, 0.02, -2.9], ["Se", 0.53, 2.34, 1.84], ["Se", 1.96, 0.51, 2.26], ["Se", -1.65, -2.53, -0.83], ["As", -3.54, 0.43, 0.56], ["Se", 2.56, -2.5, -0.76], ["As", -1.3, 1.66, 3.35], ["Se", 0.62, -3.62, 1.9], ["As", -0.12, -3.44, -2.52], ["Se", 0.17, 2.14, -3.82], ["As", -3.62, 0.19, -2.8], ["Se", 0.53, 4.5, -1.46], ["Se", 0.04, 0.47, 4.96]], "-1": [["Se", 1.69, 0.83, -1.73], ["Se", 1.8, -0.94, 1.7], ["Se", -2.09, -0.7, 1.53], ["Se", -0.18, 2.38, 1.46], ["As", 0.3, -0.35, -3.23], ["Se", -2.68, 0.94, -1.69], ["As", -1.76, 1.34, 2.86], ["Se", 1.85, -2.99, -1.28], ["As", 2.36, 1.1, 2.74], ["As", -3.98, -0.07, 0.1], ["Se", -2.46, -2.95, -1.29], ["Se", -0.15, -3.96, 1.46], ["Se", -0.45, -0.02, 4.46], ["As", 4.49, -0.12, 0.08], ["Se", 3.94, 2.0, 1.06], ["Se", -0.33, 4.12, -1.9]], "-2": [["Se", 1.52, 0.93, -1.86], ["Se", 1.76, -1.03, 1.72], ["Se", -2.21, -0.69, 1.42], ["Se", -0.29, 2.38, 1.46], ["As", 0.14, -0.31, -3.28], ["Se", -2.88, 0.89, -1.77], ["As", -1.92, 1.31, 2.79], ["As", 2.22, 0.99, 2.74], ["Se", 1.68, -2.99, -1.29], ["As", -4.14, -0.1, 0.03], ["Se", -2.62, -2.96, -1.31], ["As", 4.23, -0.14, 0.05], ["Se", -0.3, -3.98, 1.44], ["Se", 3.75, 1.99, 1.03], ["Se", -0.65, -0.06, 4.41], ["Se", -0.5, 4.11, -1.94]]}}}, "notes": {"on all the methods": ["Charges from +2 to −3 were calculated, in a supercell of 60 atoms whose images lie 10.0 Å apart. There, at one mean-value k-point, away from Γ, VASP relaxed 108 defect structures with PBEsol, and then, with r²SCAN+rVV10, the best at each charge that the defect held. A relaxation stops, often at its first step in the second functional, once it is predicted to gain under 4 meV more in the first or 8 meV in the second (16 after its first step), and that gain is counted. One that runs out of steps may have up to 50 meV left. The size correction (after Kumagai and Oba) uses a static permittivity of 7.4 to 14.9 by axis. Of the structures in PBEsol, 44 began from random distortions on the reported site, at charges of +2, +1, 0, −1 and −2. Where PBEsol left other forms near the best there, the lowest few were relaxed in r²SCAN+rVV10 too. Last, eight in PBEsol began from the best structure of a nearby charge. That stage found no clearly lower state that is counted. Since the first supercell's size can decide between close structures, two more of them, at a charge of 0, were relaxed in r²SCAN+rVV10 in a larger one too. No clearly lower state came of that. Each of two sites of As had its own search through the charges. The numbers here are for the site As2, on which the defect costs least in PBEsol at a charge of −2.", "The levels on the other site are only for information, and are from r²SCAN+rVV10's energies in the first supercell, counted from HSE06's valence-band top. On As1 it costs 0.01 eV less in mid-gap, and has (+2/0) at 0.46 eV; (0/−1) unsettled at 0.79 eV; (−1/−2) at 1.27 eV.", "At a charge of +2 it has moved so far that it is really an interstitial beside a vacancy.", "Only the nearest neighbours are listed, so longer bonds may be left out.", "An element's sites are numbered in the order in which the structure lists them.", "Every value leaves out spin–orbit coupling, which in r²SCAN+rVV10 hardly changes the host's gap.", "The host was relaxed with its symmetry kept. On a coarser k-mesh that both codes took, VASP's gap with the supercell's PAW files differs from our DFT code's in HSE06 by −0.006 eV (−0.3%), and in DD-RSH-CAM by +0.011 eV (+0.5%).", "DD-RSH-CAM's share of exact exchange comes from the electronic permittivity in r²SCAN, and wasn't made self-consistent. Fitted to the screening in the random-phase approximation on r²SCAN's bands, its inverse range is 1.20 Å⁻¹.", "The search can still miss a lower structure. In 91 settled defects of a random sample, twelve further random starting structures at each charge that they held lowered the least energy at some Fermi level by over 0.1 eV in 11, in r²SCAN's first supercell. The median of those falls was 0.4 eV (17% of the gap), and the largest 1.9 eV. Counting unstable charges too, 27 of 424 states fell by over 0.1 eV. This record's values include no such further random structures.", "To scale any error here, 0.1 eV is 5% of this crystal's gap in HSE06. The tests and other runs of ours that the methods' notes cite mostly used earlier builds of the programs."], "on r²SCAN+rVV10": ["Aligned by the mean electrostatic potential, HSE06's valence-band top lies 0.25 eV below r²SCAN+rVV10's, and its conduction-band bottom 0.26 eV above r²SCAN+rVV10's, whose gap is 1.48 eV with the supercell's settings. Unless it is said below, a deep level stays put while those edges move, so its depth changes by that edge's shift.", "With r²SCAN+rVV10, VASP also relaxed the states that are stable or nearly so in a larger supercell, of 120 atoms whose images lie 15.7 Å apart, and corrected them likewise. That changed their energies by 0.00 eV at +2, +0.01 eV at +1, 0.00 eV at 0, −0.03 eV at −1, −0.01 eV at −1 with the hole trapped and −0.07 eV at −2. In that cell they and the perfect crystal were last relaxed with four k-points in place of one, which by itself changed their energies by up to 0.04 eV, except that a state with a trapped or a widely spread carrier kept one, and takes that change from a state without it. The results include those changes, while the structures and the relaxation that follows a capture are the first cell's. Any other charge takes the change of the nearest one that was repeated without a trapped carrier. Counting from the valence-band top, the first cell alone gave (+2/0) at 0.52 eV; (0/−1) unsettled at 1.04 eV; (−1/−2) at 1.25 eV.", "The level (+2/0) takes more than one electron at once, but there the charge +1 lies 0.01 eV higher, so near that a negative U isn't shown.", "At a charge of −2, it has 4 Se at 2.58 to 2.80 Å, where As had 3 Se at 2.41 to 2.44 Å. At a charge of −1, with one unpaired electron and 66% of the atoms' spin on two Se and one Ag, it has 4 Se at 2.56 to 2.80 Å, where As had 3 Se at 2.41 to 2.44 Å. At a charge of 0, it has 6 Se at 2.63 to 3.13 Å and 1 As at 3.02 Å, where As had 3 Se at 2.41 to 2.44 Å, and lies 1.1 Å off the site, and one Se atom has moved 1.0 Å off its site, and two Se have formed a bond of 2.37 Å. At a charge of +2, it has 4 Se at 2.62 to 2.90 Å, where As had 3 Se at 2.41 to 2.44 Å (of which 2 Se are now 3.91 to 5.03 Å away), and lies 2.0 Å off the site, and one Se atom has moved 1.6 Å towards the defect's site, and two Se have formed a bond of 2.33 Å.", "At a charge of −1 the defect can capture a hole from the valence-band top, which frees 1.02 eV. The atoms then move, by 19.5 amu^½ Å in mass-weighted distance, and give 0.50 eV to phonons, so the emission peaks at 0.52 eV. Of that relaxation, 0.03 eV is the correction for the cell's size, mostly for the ions' polarisation beyond it. The motion and its forces are only those within the cell. Any error in HSE06's gap passes into these energies. So this capture's relaxation may include a step from one well to another, which one pair of parabolas doesn't describe, and no phonon energy, Huang–Rhys factor, barrier or width is given. With the atoms held, the captured hole's level lies near its band as the supercell's own run has that, which needn't be at the edge from which these energies count. So it may be mixed with that band's states, which would weaken the forces, and the phonons' energy, the Huang–Rhys factor and any emission's width aren't settled. This isn't the light of a transition within Ag's own d or f shells, which wasn't calculated. In our tests of an earlier version of this method in GaN, emission peaks were 0.15 to 0.9 eV too low, or 4 to 26% of its gap.", "Where Ag has a partly filled d or f shell, its levels are less sure, since r²SCAN misplaces such a shell. The search stops at a charge of −3, though the defect may have room for more electrons. So a level may be missing, and the formation energy too high where the Fermi level is high. Runs beyond it were made, but some didn't settle or moved atoms too far out for this cell.", "With the Fermi level less than 0.30 eV below the conduction-band bottom its energy is below zero, so it would form until it had pushed the Fermi level back.", "The charge −1 is stable by only 0.09 eV, which is within this method's error, so it may not be stable at all.", "The chemical potentials rest on energies at 0 K in r²SCAN+rVV10, by our DFT code, of the elements, the host and any competing phases, each relaxed within its symmetry and searched for lower magnetic states in small cells. Those phases were picked from lists of known and predicted crystals by earlier calculations and learned potentials' estimates, so one may have been missed. Unmeasured cells that seem to be only the host with a little of the guest weren't counted.", "The potentials depend on a compound of which our lists have no measured structure. If it isn't really so stable, the defect would usually cost less."], "on HSE06": ["Our DFT code then relaxed the perfect cell and six of the defect's structures in HSE06, on the same lattice but without dispersion forces. The perfect cell's atoms moved by up to 0.03 Å, which gained 0.11 eV, and the defect's structures were given the same moves beforehand. The valence-band top and the gap of 2.04 eV are HSE06's by our DFT code for the crystal's own cell, whose atoms were relaxed likewise, but on a k-mesh and with its symmetry kept. That widened the gap by 0.04 eV.", "At each structure's end our DFT code searched for a lower electronic state, with the net spin free. The atoms were held in that search, so it can miss a state that is lower only once they have moved. For the states that count it found none more than 0.03 eV lower.", "With r²SCAN+rVV10, VASP also relaxed the states that are stable or nearly so in a larger supercell, of 120 atoms whose images lie 15.7 Å apart, and corrected them likewise. That changed their energies by 0.00 eV at +2, +0.01 eV at +1, 0.00 eV at 0, −0.03 eV at −1 and −0.07 eV at −2. In that cell they and the perfect crystal were last relaxed with four k-points in place of one, which by itself changed their energies by up to 0.04 eV, except that a state with a trapped or a widely spread carrier kept one, and takes that change from a state without it. HSE06 wasn't run in that cell, and its energies at those charges are given the same changes. Any other charge takes the change of the nearest one that was repeated without a trapped carrier. Where its own hole is spread and not trapped, that state takes the change of the one without it.", "As the Fermi level rises through the gap, the defect's charge goes from +2 to 0, then −2. (+2/0) lies 0.56 eV above the valence-band top and 1.48 eV below the conduction-band bottom. It takes more than one electron at once (negative U), and there the charge +1 lies 0.10 eV higher. (0/−2) lies 1.28 eV above the valence-band top and 0.76 eV below the conduction-band bottom. It takes more than one electron at once (negative U), and there the charge −1 lies 0.11 eV higher.", "Counting from the valence-band top, the study from r²SCAN+rVV10's energies, in HSE06's gap of 2.00 eV on r²SCAN's structure, has (+2/0) at 0.51 eV; (0/−1) at 1.02 eV; (−1/−2) at 1.20 eV.", "At a charge of −2, it has 4 Se at 2.57 to 2.80 Å, where As had 3 Se at 2.40 to 2.43 Å. At a charge of 0, it has 6 Se at 2.61 to 3.13 Å and 1 As at 3.11 Å, where As had 3 Se at 2.40 to 2.43 Å, and lies 1.1 Å off the site, and one Se atom has moved 1.0 Å off its site, and two Se have formed a bond of 2.34 Å. At a charge of +2, it has 4 Se at 2.60 to 2.93 Å, where As had 3 Se at 2.40 to 2.43 Å (of which 2 Se are now 3.89 to 5.11 Å away), and lies 2.1 Å off the site, and one Se atom has moved 1.5 Å towards the defect's site, and two Se have formed a bond of 2.33 Å.", "The defect's own relaxation in HSE06 gained 0.07 eV at +2, 0.02 eV at +1, 0.04 eV at 0, 0.02 eV at −1 and 0.03 eV at −2.", "The following capture's numbers are only for information, and aren't settled, since one of its two states isn't counted as stable. At a charge of −2 the defect can capture a hole from the valence-band top, which frees 1.17 eV. The atoms then move, by 4.8 amu^½ Å in mass-weighted distance, and give 0.17 eV to phonons, so the emission peaks at 0.99 eV. Of that relaxation, 0.03 eV is the correction for the cell's size, mostly for the ions' polarisation beyond it. The motion and its forces are only those within the cell. By the forces that set off that motion, the phonons' mean energy is 18 meV, and so the Huang–Rhys factor is 9.4. That makes the band 0.13 eV wide at half its height in the cold, and 0.23 eV at 300 K. The two states' parabolas cross 1.4 eV up, which is the classical barrier to capture without light. Any error in HSE06's gap passes into these energies. This capture is at the level (−1/−2), 1.17 eV above the valence-band top and 0.87 eV below the conduction-band bottom. That isn't among the levels above, since the state at a charge of −1 misses being stable by 0.11 eV where it comes nearest. In that state, with one unpaired electron and 72% of the atoms' spin on two Se and one Ag, it has 4 Se at 2.54 to 2.80 Å, where As had 3 Se at 2.40 to 2.43 Å.", "Where Ag has a partly filled d or f shell, its levels are less sure, since its starting structures and spins come from semilocal functionals, and a hybrid too can misplace such a shell. The search stops at a charge of −3, though the defect may have room for more electrons. So a level may be missing where the Fermi level is high. Runs beyond it were made, but some didn't settle or moved atoms too far out for this cell."], "on DD-RSH-CAM": ["Our DFT code then relaxed the perfect cell and six of the defect's structures in DD-RSH-CAM, on the same lattice but without dispersion forces. The perfect cell's atoms moved by up to 0.03 Å, which gained 0.12 eV, and the defect's structures were given the same moves beforehand. The valence-band top and the gap of 2.16 eV are DD-RSH-CAM's by our DFT code for the crystal's own cell, whose atoms were relaxed likewise, but on a k-mesh and with its symmetry kept. That widened the gap by 0.04 eV. DD-RSH-CAM's share of exact exchange falls from 100% at short range to 11% at long range, which is the inverse of the crystal's electronic permittivity, and is half way between at 0.4 Å.", "At each structure's end our DFT code searched for a lower electronic state, with the net spin free. The atoms were held in that search, so it can miss a state that is lower only once they have moved. For the states that count it found none more than 0.03 eV lower.", "With r²SCAN+rVV10, VASP also relaxed the states that are stable or nearly so in a larger supercell, of 120 atoms whose images lie 15.7 Å apart, and corrected them likewise. That changed their energies by 0.00 eV at +2, +0.01 eV at +1, 0.00 eV at 0, −0.03 eV at −1 and −0.07 eV at −2. In that cell they and the perfect crystal were last relaxed with four k-points in place of one, which by itself changed their energies by up to 0.04 eV, except that a state with a trapped or a widely spread carrier kept one, and takes that change from a state without it. DD-RSH-CAM wasn't run in that cell, and its energies at those charges are given the same changes. Any other charge takes the change of the nearest one that was repeated without a trapped carrier. Where its own hole is spread and not trapped, that state takes the change of the one without it.", "As the Fermi level rises through the gap, the defect's charge goes from +2 to 0, then −2. (+2/0) lies 0.63 eV above the valence-band top and 1.53 eV below the conduction-band bottom. It takes more than one electron at once (negative U), and there the charge +1 lies 0.13 eV higher. (0/−2) lies 1.35 eV above the valence-band top and 0.81 eV below the conduction-band bottom. It takes more than one electron at once (negative U), and there the charge −1 lies 0.16 eV higher.", "Counting from the valence-band top, the study from r²SCAN+rVV10's energies, in HSE06's gap of 2.0 eV, has (+2/0) at 0.51 eV; (0/−1) at 1.02 eV; (−1/−2) at 1.20 eV. That puts (+2/0) 1.48 eV, (0/−1) 0.97 eV and (−1/−2) 0.79 eV below HSE06's conduction-band bottom.", "At a charge of −2, it has 4 Se at 2.60 to 2.82 Å, where As had 3 Se at 2.39 to 2.43 Å. At a charge of 0, it has 6 Se at 2.64 to 3.12 Å and 1 As at 3.12 Å, where As had 3 Se at 2.39 to 2.43 Å, and lies 1.1 Å off the site, and one Se atom has moved 1.0 Å off its site, and two Se have formed a bond of 2.34 Å. At a charge of +2, it has 4 Se at 2.63 to 2.94 Å, where As had 3 Se at 2.39 to 2.43 Å (of which 2 Se are now 3.89 to 5.09 Å away), and lies 2.1 Å off the site, and one Se atom has moved 1.5 Å towards the defect's site, and two Se have formed a bond of 2.33 Å.", "The defect's own relaxation in DD-RSH-CAM gained 0.07 eV at +2, 0.02 eV at +1, 0.05 eV at 0, 0.03 eV at −1 and 0.04 eV at −2.", "The following capture's numbers are only for information, and aren't settled, since one of its two states isn't counted as stable. At a charge of −2 the defect can capture a hole from the valence-band top, which frees 1.19 eV. The atoms then move, by 4.8 amu^½ Å in mass-weighted distance, and give 0.17 eV to phonons, so the emission peaks at 1.01 eV. Of that relaxation, 0.03 eV is the correction for the cell's size, mostly for the ions' polarisation beyond it. The motion and its forces are only those within the cell. By the forces that set off that motion, the phonons' mean energy is 18 meV, and so the Huang–Rhys factor is 9.4. That makes the band 0.13 eV wide at half its height in the cold, and 0.23 eV at 300 K. The two states' parabolas cross 1.5 eV up, which is the classical barrier to capture without light. Any error in DD-RSH-CAM's gap passes into these energies. This capture is at the level (−1/−2), 1.19 eV above the valence-band top and 0.97 eV below the conduction-band bottom. That isn't among the levels above, since the state at a charge of −1 misses being stable by 0.16 eV where it comes nearest. In that state, with one unpaired electron and 60% of the atoms' spin on two Se, it has 4 Se at 2.57 to 2.81 Å, where As had 3 Se at 2.39 to 2.43 Å.", "Where Ag has a partly filled d or f shell, its levels are less sure, since its starting structures and spins come from semilocal functionals, and a hybrid too can misplace such a shell. The search stops at a charge of −3, though the defect may have room for more electrons. So a level may be missing where the Fermi level is high. Runs beyond it were made, but some didn't settle or moved atoms too far out for this cell."]}, "run_times": ["HSE06 single point, with a search for lower states, in our DFT code, 2 runs (60 atoms): 424 to 804 s each on 8 vCPUs (Intel Xeon).", "HSE06 relaxation, with a search for lower states, in our DFT code, 7 runs (60 atoms): 377 to 2,630 s each on 8 vCPUs (AMD EPYC, Intel Xeon).", "HSE06 band edges of the host in our DFT code, 2 runs (20 atoms): 47 to 55 s each on 16 vCPUs (AMD EPYC, Intel Xeon).", "HSE06 relaxation of the host's own cell in our DFT code (20 atoms): 133 s on 8 vCPUs (Intel Xeon).", "DD-RSH-CAM single point, with a search for lower states, in our DFT code, 2 runs (60 atoms): 515 to 1,030 s each on 8 vCPUs (AMD EPYC, Intel Xeon).", "DD-RSH-CAM relaxation, with a search for lower states, in our DFT code, 7 runs (60 atoms): 718 to 2,890 s each on 8 vCPUs (AMD EPYC, Intel Xeon).", "DD-RSH-CAM band edges of the host in our DFT code, 2 runs (20 atoms): 36 to 51 s each on 16 vCPUs (AMD EPYC).", "DD-RSH-CAM relaxation of the host's own cell in our DFT code (20 atoms): 84 s on 8 vCPUs (AMD EPYC).", "HSE06 single point of a reference in our DFT code, 2 runs (1 to 2 atoms): 9 to 73 s each on 8 vCPUs (AMD EPYC, Intel Xeon).", "r²SCAN+rVV10 single point, with a search for lower states, in our DFT code, 5 runs (60 atoms): 83 to 268 s each on 8 vCPUs (AMD EPYC, Intel Xeon).", "r²SCAN+rVV10 single point of a reference in our DFT code, 2 runs (1 to 2 atoms): 4 to 7 s each on 8 vCPUs (AMD EPYC, Intel Xeon).", "G₀W₀ of the host in our DFT code (20 atoms): 68 s on 16 vCPUs (Intel Xeon).", "G₀W₀ of a doped supercell in our DFT code, 3 runs (60 atoms): 82 to 125 s each on 16 vCPUs (AMD EPYC)."]}